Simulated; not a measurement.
{"formula": "Hf2ZrTi3N6", "space_group": "C2/m", "property": "plasma frequency and Fermi velocity", "method": {"name": "r²SCAN", "program": "The DFT code and BoltzTraP2 26.3.1", "known_error": "In our tests on 28 metals, its plasma frequencies missed the measured ones by 13% in the median and were mostly too high, most of all in the magnets Fe and FeSn, at 1.7 and 2.6 times the measured."}, "notes": ["BoltzTraP2 interpolated the bands from 11034 irreducible k-points. The sums over the Fermi surface are at 300 K, without spin–orbit coupling. The plasma frequency is Drude's, unscreened. All electrons are taken to have one mean free path λ, which isn't calculated. Correlations that make electrons heavier are left out."], "values": {"plasma_frequency_eV": 6.5, "rms_fermi_velocity_1e5_m_per_s": 6.69, "resistivity_times_mean_free_path_1e-16_ohm_m2": 8.15, "lowest_plasma_frequency_eV": 6.21, "highest_plasma_frequency_eV": 6.68, "resistivity_times_mean_free_path_along_best_axis_1e-16_ohm_m2": 7.79, "resistivity_times_mean_free_path_along_worst_axis_1e-16_ohm_m2": 8.65}, "structure": {"cell": {"a": 5.411, "b": 9.374, "c": 5.36, "beta": 109.66}, "sites": [["Hf", "4g", 0, 0.3335, 0], ["Zr", "2a", 0, 0, 0], ["Ti", "2d", 0, 0.5, 0.5], ["Ti", "4h", 0, 0.1664, 0.5], ["N", "4i", 0.2509, 0, 0.7389], ["N", "8j", 0.2443, 0.331, 0.7397]], "relaxed_in": "r²SCAN", "starting_structure": "a calculated one from the Alexandria database"}, "ground_state": {"method": "r²SCAN", "program": "dft", "energy_above_hull_meV_per_atom": 59, "magnetic_order": "none"}, "notes_on_the_results": {"notes": ["The plasma frequency is 6.68 eV at 4° from the normal to the bc plane, 6.61 along b and 6.21 at 4° from c, with a root mean square of 6.50. On their own k-mesh, these sums have 0.39 states per eV and atom at the Fermi level.", "The resistivity times λ is 7.79 × 10⁻¹⁶ Ω m² at 12° from the normal to the bc plane, 8.04 along b and 8.65 at 12° from c, with a harmonic mean of 8.15."]}, "run_times": {"this_property": ["r²SCAN single point with band energies, 17 runs (12 atoms, 360 k-points): from 12 s (bands at 165 k-points) to 40 s (bands at 1,576 k-points) on 16 vCPUs, summing to 8.3 min.", "BoltzTraP2, band interpolation and Boltzmann transport, 3 runs (12 atoms, 6 bands): from 14 s (165 irreducible k-points) to 16 s (1,241 irreducible k-points) on 4 vCPUs (AMD EPYC), summing to 45 s.", "BoltzTraP2, band interpolation and Boltzmann transport, 2 runs (12 atoms, 6 bands): 62 s (3,757 irreducible k-points) and 8.2 min (11,034 irreducible k-points) on 32 vCPUs (AMD EPYC).", "Together these used 7.2 vCPU-hours."]}}